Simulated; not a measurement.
{"formula": "Ni2Mo3O8", "space_group": "P6_3mc", "property": "each d shell's own U and V, and the gap and moments with them", "method": {"name": "linear response for U and V, starting from the crystal as relaxed in r²SCAN+U (U = 2.4 eV on Ni and 2.7 eV on Mo)", "program": "dft", "settings": {"element": "Ni"}, "run_in": "PBEsol+U+V", "as_run": ["The DFT code calculated U and V by linear response in PBEsol, in the ground state's magnetic order and with no atom moved, and repeated that until they were self-consistent."], "by_quantity": ["band gap, spin moment of Ni: PBEsol with its own U and V"], "in_general": "U, the repulsion within a d shell, and V, that with the ligands' p shells, come from their occupations' response to shifted levels, self-consistently in PBEsol, on the ground state's structure and magnetic order. A U belongs to its functional and orbitals, here the 2+ ions'. Gaps missed measured ones by 0.7 eV on average. A 3d oxide's valence top can be falsely O p, as in LiCoO₂. The DFT code calculates the states, their responses and each U and V. Our own scripts take means, gaps and orbitals' shares from its outputs, and the middle of any V that it gives only as a range.", "caveats": ["U and V are calculated, but the orbitals on which they act were chosen here partly for giving gaps nearer to some measured ones, perhaps including this crystal's."]}, "notes": ["The DFT code calculated U and V by linear response in PBEsol, in the ground state's magnetic order and with no atom moved, and repeated that until they were self-consistent."], "structure": {"cell": {"a": 5.745, "c": 9.937}, "sites": [["Ni", "2b", "1/3", "2/3", 0], ["Ni", "2b", "1/3", "2/3", 0.438], ["Mo", "6c", 0.1455, 0.8545, 0.7007], ["O", "2a", 0, 0, 0.0584], ["O", "2b", "1/3", "2/3", 0.8027], ["O", "6c", 0.1691, 0.8309, 0.3165], ["O", "6c", 0.4886, 0.5114, 0.5843]], "relaxed_in": "r²SCAN+U (U = 2.4 eV on Ni and 2.7 eV on Mo)", "starting_structure": "a calculated one from the Materials Cloud three-dimensional crystals database, as copied in the data set Massive Atomic Diversity"}, "values": {"mean_U_by_linear_response_in_eV": 8.26, "mean_V_to_the_ligands_by_linear_response_in_eV": 1.18, "band_gap_by_PBEsol+U+V_in_eV": 2.87, "largest_moment_of_an_atom_by_PBEsol+U+V_in_μB": 1.71, "d_share_of_the_valence-band_top_by_PBEsol+U+V_in_%": 66}, "notes_on_the_results": {"notes": ["U: Mo 4.57, Ni1 8.26 and Ni2 8.26 eV. V: Mo–O 0.98 eV at 1.95 Å and 1.06 eV at 2.13 Å, with 0.74 to 1.01 eV at lengths between; Ni–O 1.16 to 1.34 eV at 1.96 Å and 0.94 eV at 2.12 Å, with 1.27 eV at lengths between.", "Raising the d levels of one Ni atom drives electrons out of its shell at 0.0617 per eV with the potential held, and at 0.0420 once the other electrons have responded, on average over the Ni atoms. U is roughly the difference of those two rates' reciprocals.", "Occupations of the natural d orbitals, out of 1: Ni1, 8.15 electrons, majority 0.99 × 5 and minority 0.99 × 3, 0.10 × 2; Ni2, 8.20 electrons, majority 1.00 × 5 and minority 0.99 × 3, 0.12 × 2; Mo, 4.17 electrons, 0.62, 0.56, 0.34, 0.32, 0.25 of each spin.", "Band gap: U and V give 2.87 eV, the same U alone gives 2.62 eV, and plain PBEsol gives none.", "Moments within atomic spheres, with U and V, with the same U alone and with neither, in turn: Ni1 1.68, 1.72 and 1.44; Ni2 1.71, 1.74 and 1.50 μB.", "Within 0.3 eV of the k-mesh's band edges, the valence band is 63% Mo d and 31% O p, and the conduction band 69% Mo d, 19% O p and 9% Ni d. Here d is counted on the 2+ ions' orbitals.", "The valence band's top is shared by the two spins, and the conduction band's bottom is shared by the two spins."]}, "run_times": {"this_calculation": ["PBEsol+U+V self-consistent Hubbard parameters by DFPT with ground states and bands (26 atoms, 2×2×2 k-mesh, 4-point q-mesh, spin-polarised): 11 min on 32 vCPUs (Intel Xeon)."]}}